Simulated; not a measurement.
{"formula": "Zr2ZnAl", "space_group": "Cmmm", "property": "electric field gradients and quadrupole couplings", "method": {"name": "r²SCAN", "program": "dft", "known_error": "In our tests on 74 crystals, 83 quadrupole couplings of various elements lay typically 10% from the measured ones, and within 25% four times in five, though small ones can be far off."}, "notes": ["The gradients are for atoms at rest. Vzz is the tensor's principal value of largest size. A coupling is the size of eQVzz/h, for the isotope's tabulated quadrupole moment Q (Stone, IAEA, INDC(NDS)-0833, 2021)."], "caution": "Some of these results are doubtful; see the notes after them.", "values": {"sites": {"Zr": {"Vzz_1e21_V_per_m2": 3.08, "asymmetry": 0.17, "isotope": "91Zr", "quadrupole_coupling_size_MHz": 13.1, "highest_NQR_line_MHz": 3.91}, "Zn": {"Vzz_1e21_V_per_m2": -3.28, "asymmetry": 0.09, "isotope": "67Zn", "quadrupole_coupling_size_MHz": 9.69, "highest_NQR_line_MHz": 2.9}, "Al": {"Vzz_1e21_V_per_m2": -2.58, "asymmetry": 0.01, "Vzz_axis": "along b", "isotope": "27Al", "quadrupole_coupling_size_MHz": 9.14, "highest_NQR_line_MHz": 2.74}}}, "structure": {"cell": {"a": 6.117, "b": 8.056, "c": 3.051}, "sites": [["Zr", "4e", 0.25, 0.25, 0], ["Zn", "2c", 0.5, 0, 0.5], ["Al", "2d", 0, 0, 0.5]], "relaxed_in": "r²SCAN", "starting_structure": "a calculated one from the Alexandria database"}, "ground_state": {"method": "r²SCAN", "program": "dft", "energy_above_hull_meV_per_atom": 63, "magnetic_order": "none"}, "notes_on_the_results": {"notes": ["By Löwdin's projections, Al's p orbital along the axis of Vzz holds 0.95 electrons, and the two across it 0.83 each on average. These counts move charge from anions to cations, so they compare only between sites with like neighbours, and to about 0.03 electron. In our tests an imbalance of under 0.2 electron followed the gradient poorly.", "At Zr and Zn, a coarser mesh of k-points may change the gradient by up to a quarter, or by 0.04 × 10²¹ V/m² where it is small."]}, "run_times": {"this_property": ["r²SCAN single point with electric field gradients, 2 runs (4 atoms): 8 s (5,376 k-points) and 17 s (13,608 k-points) on 16 vCPUs (AMD EPYC).", "r²SCAN single point (4 atoms, 2,662 k-points): 26 s on 4 vCPUs (Intel Xeon).", "Together these used 8.4 vCPU-minutes."]}}